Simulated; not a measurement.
{"formula": "Cs2VOF5", "space_group": "I4mm", "property": "relaxed structure and formation energy", "method": {"name": "r²SCAN", "program": "dft", "known_error": "On oxides and halides in our tests, it missed measured formation enthalpies by 0.07 eV per atom and volumes by 1% on average. Its competing phases and elements may have used any of our builds. Put on one zero, their energies agreed within 0.13 meV per atom in nine of ten, but about one magnetic run in fifty ended in another state."}, "notes": ["A learned potential took the relaxation's first steps, and DFT finished it. No distortion of lower symmetry was looked for, except any that an order of spins or orbitals brings, so the crystal may be unstable against one.", "The hull is built from a list of measured and predicted phases of these elements, in the same method. Most of those were relaxed by a learned potential and then loosely by DFT, which in a few left the potential's cell as it was.", "In our tests the cohesive energies of 22 transition metals missed by 0.4 eV per atom on average, and a compound carries its elements' errors in proportion.", "A label such as F1 counts that element's sites, in the structure's order.", "The formation energy is relative to bcc Cs, bcc V, O₂ molecules and F₂ molecules.", "Our list of phases has no other structure of this formula, so none was compared.", "In a chromate or an alkali metal's vanadate, the gap in r²SCAN can be too wide, as four were by 15 to 23% in our tests."], "values": {"formation_energy_eV_per_atom": -3.078, "energy_above_hull_meV_per_atom": 0, "cohesive_energy_eV_per_atom": 4.55, "band_gap_eV": 3.32, "gap_is_direct": true, "least_direct_gap_eV": 3.32, "density_g_per_cm3": 3.91, "volume_Å3_per_atom": 20.16, "magnetic_order": "none", "dimensions_of_bonding": 3, "is_polar": true, "nearest_neighbours_Å": {"V–O": 1.61, "V–F": 1.84, "Cs–F": 3.16}, "neighbours": {"Cs": "10 F (4 at 3.16, 2 at 3.17 and 4 at 3.28 Å) and 2 O at 3.19 Å [distorted CsF₁₀O₂ cuboctahedron]", "V": "1 O at 1.61 Å and 5 F (4 at 1.84 and 1 at 1.97 Å) [VOF₅ octahedron, uneven bonds, angles 84 to 96°]", "O": "1 V at 1.61 Å and 4 Cs at 3.19 Å", "F1": "1 V at 1.97 Å and 4 Cs at 3.17 Å", "F2": "1 V at 1.84 Å and 4 Cs (2 at 3.16 and 2 at 3.28 Å)"}, "shortest_distances_of_other_pairs_Å": {"Cs–V": 3.84}, "lowest_mixture_of_other_formulas": [{"formula": "Cs3VF7", "space_group": "P4/mbm", "share_of_atoms": 0.489, "formation_energy_eV_per_atom": -3.182, "structure_is_by_analogy": true}, {"formula": "CsVOF4", "space_group": "Pnma", "share_of_atoms": 0.311, "formation_energy_eV_per_atom": -3.076, "structure_is_from": "the Materials Project"}, {"formula": "Cs2VO2F3", "space_group": "Pna2_1", "share_of_atoms": 0.178, "formation_energy_eV_per_atom": -2.913, "structure_is_by_analogy": true}, {"formula": "O2", "space_group": "C2/m", "share_of_atoms": 0.022, "formation_energy_eV_per_atom": -0.028, "structure_is_from": "the Materials Project"}], "energy_above_that_mixture_meV_per_atom": -47}, "structure": {"cell": {"a": 6.277, "c": 9.212}, "sites": [["Cs", "4b", 0, 0.5, 0], ["V", "2a", 0, 0, 0.2395], ["O", "2a", 0, 0, 0.0644], ["F", "2a", 0, 0, 0.4539], ["F", "8c", 0.2062, 0.2062, 0.2588]], "relaxed_in": "r²SCAN", "before_relaxation": {"source": "a calculated one from the Alexandria database", "space_group": "I4mm", "cell": {"a": 6.405, "c": 9.389}, "sites": [["Cs", "4b", 0, 0.5, 0], ["V", "2a", 0, 0, 0.2403], ["O", "2a", 0, 0, 0.0645], ["F", "2a", 0, 0, 0.4545], ["F", "8c", 0.206, 0.206, 0.26]]}}, "notes_on_the_results": {"notes": ["The relaxed crystal is itself among the listed phases, one from Alexandria.", "No moments survive from a start with parallel spins.", "The band gap is direct, at the zone-boundary point k = (0, 0, 1). The valence bands are as high at the zone-boundary point k = (0.5, 0, 0.5), to within 0.01 eV. Here k is in the reciprocal axes of the conventional cell."]}, "run_times": {"relaxation_and_ground_state": ["The learned potential PET-OMat, first guess at the structure, which DFT may not use (9 atoms): 12 s on 4 vCPUs (AMD EPYC).", "r²SCAN single point, 2 runs (9 atoms): 8 s (200 k-points) and 9 s (75 k-points, spin-polarised) on 4 vCPUs (Intel Xeon).", "r²SCAN relaxation (9 atoms, 75 k-points, 6 steps): 10 s on 4 vCPUs (Intel Xeon).", "r²SCAN single point with band energies, 2 runs (9 atoms, 75 k-points): 8 s (bands at 29 k-points) and 11 s (bands at 60 k-points) on 4 vCPUs (Intel Xeon).", "Together these used 3.9 vCPU-minutes."]}}